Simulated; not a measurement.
{"formula": "LiTlMn2Br6", "space_group": "C2/c", "property": "relaxed structure and formation energy", "method": {"name": "r²SCAN+U+rVV10 (U = 1.7 eV on Mn)", "program": "our DFT code", "known_error": "On oxides and halides with a U in our tests, it missed measured formation enthalpies by 0.03 eV per atom and volumes by 2% on average. Its competing phases and elements may have used any of our builds. Put on one zero, their energies agreed within 0.13 meV per atom in nine of ten, but about one magnetic run in fifty ended in another state."}, "notes": ["A learned potential took the relaxation's first steps, and DFT finished it. No distortion of lower symmetry was looked for, except any that an order of spins or orbitals brings, so the crystal may be unstable against one.", "The values with spin–orbit coupling rest on a further run, with no atom moved and the spins started along c. All the others leave it out. In our tests on six compounds, our DFT code and VASP differed by 0.01 eV per atom on average in the coupling's effect on the formation energy.", "The hull is built from a list of measured and predicted phases of these elements, in the same method. Most of those were relaxed by a learned potential and then loosely by DFT, which in a few left the potential's cell as it was.", "The energies of the metals with a U, and of O₂, F₂ and Cl₂, each have a shift that is fitted to measured formation enthalpies.", "A label such as Br1 counts that element's sites, in the structure's order.", "The formation energy is relative to bcc Li, hcp Tl, Mn's fitted energy and solid Br₂.", "Our list of phases has no other structure of this formula, so none was compared.", "In our tests on five chlorides and bromides, the gap in r²SCAN with a U was up to 1.5 eV too narrow.", "With spin–orbit coupling a gap in r²SCAN+U+rVV10 is usually too narrow, so it needn't be nearer the real one than the gap without.", "r²SCAN+U+rVV10 can choose the wrong magnetic order, or give one to a crystal that really has none."], "caution": "Some of these results are doubtful; see the notes after them.", "structure": {"cell": {"a": 14.159, "b": 12.345, "c": 7.779, "beta": 111.69}, "sites": [["Li", "4e", 0, 0.1792, 0.25], ["Tl", "4e", 0, 0.8393, 0.25], ["Mn", "8f", 0.1881, 0.4349, 0.7078], ["Br", "8f", 0.128, 0.2669, 0.5242], ["Br", "8f", 0.1214, 0.0553, 0.1608], ["Br", "8f", 0.1291, 0.4082, 0.9798]], "relaxed_in": "r²SCAN+U+rVV10 (U = 1.7 eV on Mn)", "before_relaxation": {"source": "a calculated one from the Alexandria database", "space_group": "C2/c", "cell": {"a": 14.157, "b": 13.939, "c": 7.88, "beta": 110.69}, "sites": [["Li", "4e", 0, 0.2089, 0.25], ["Tl", "4e", 0, 0.8784, 0.25], ["Mn", "8f", 0.1892, 0.4243, 0.6953], ["Br", "8f", 0.117, 0.2682, 0.5578], ["Br", "8f", 0.1213, 0.081, 0.1872], ["Br", "8f", 0.1344, 0.4388, 0.9712]]}}, "values": {"formation_energy_eV_per_atom": -1.205, "energy_above_hull_meV_per_atom": 100, "band_gap_eV": 3.86, "gap_is_direct": false, "least_direct_gap_eV": 3.91, "density_g_per_cm3": 4.21, "volume_Å3_per_atom": 31.58, "magnetic_order": "antiferromagnetic", "kind_of_order_is_decided_in_this_method": true, "net_moment_μB_per_formula_unit": 0.0, "formation_energy_with_spin_orbit_eV_per_atom": -1.184, "band_gap_with_spin_orbit_eV": 3.64, "dimensions_of_bonding": 3, "is_polar": false, "nearest_neighbours_Å": {"Li–Br": 2.48, "Mn–Br": 2.48, "Tl–Br": 3.23}, "neighbours": {"Li": "4 Br (2 at 2.48 and 2 at 2.58 Å) [LiBr₄ tetrahedron, angles 98 to 128°]", "Tl": "8 Br at 3.23 to 3.67 Å", "Mn": "4 Br at 2.48 to 2.57 Å [MnBr₄ tetrahedron, angles 103 to 123°]", "Br1": "1 Li at 2.48 Å, 1 Mn at 2.48 Å and 1 Tl at 3.23 Å", "Br2": "1 Mn at 2.51 Å, 1 Li at 2.58 Å and 2 Tl at 3.29 and 3.38 Å", "Br3": "2 Mn at 2.55 and 2.57 Å (111° apart) and 1 Tl at 3.67 Å"}, "shortest_distances_of_other_pairs_Å": {"Li–Tl": 3.9}, "lowest_mixture_of_other_formulas": [{"formula": "TlMnBr3", "space_group": "Pnma", "share_of_atoms": 0.5, "formation_energy_eV_per_atom": -1.159, "structure_is_by_analogy": true}, {"formula": "Li2MnBr4", "space_group": "Cmmm", "share_of_atoms": 0.35, "formation_energy_eV_per_atom": -1.532, "structure_is_from": "the Materials Project"}, {"formula": "MnBr2", "space_group": "P-3m1", "share_of_atoms": 0.15, "formation_energy_eV_per_atom": -1.259, "structure_is_from": "the Materials Project"}], "energy_above_that_mixture_meV_per_atom": 100}, "notes_on_the_results": {"notes": ["The crystal's relaxation moved far from the starting structure.", "Through its 4 Br, Li shares edges with 3 Tl, and corners with 4 Mn. Through its 8 Br, Tl shares edges with 3 Li, 2 Tl and 2 Mn, and corners with 6 Mn. Through its 4 Br, Mn shares an edge with 1 Tl, and corners with 2 Li, 3 Tl and 2 Mn (Mn–Br–Mn 111°).", "Occupations of the d shells' natural orbitals, out of 1 for each spin, with U = 1.7 eV on Mn: Mn, majority 1.00 × 4, 0.99 and minority 0.08, 0.07, 0.06, 0.04, 0.03.", "The band gap is indirect, from Γ to the zone-boundary point k = (0.5, 0.5, 0). The least direct gap lies at a point near k = (0.11, 0.25, 0.06). Here k is in the reciprocal axes of the conventional cell."]}, "run_times": {"relaxation_and_ground_state": ["The learned potential PET-OMat, first guess at the structure, which DFT may not use (20 atoms): 8 s on 4 vCPUs (AMD EPYC).", "Our DFT code, r²SCAN+U+rVV10 single point, 17 runs (spin-polarised): from 9 s (20 atoms, 18 k-points, light settings) to 41 s (20 atoms, 45 k-points, light settings) on 16 vCPUs (Intel Xeon), summing to 5.5 min.", "Our DFT code, r²SCAN+U+rVV10 relaxation, 4 runs (20 atoms, spin-polarised): from 16 s (18 k-points, 2 steps) to 63 s (75 k-points, 4 steps) on 16 vCPUs (Intel Xeon), summing to 3.0 min.", "Our DFT code, r²SCAN+U+rVV10 single point with band energies, 3 runs (20 atoms, spin-polarised): from 20 s (12 k-points, bands at 15 k-points) to 96 s (75 k-points, bands at 78 k-points) on 16 vCPUs (Intel Xeon), summing to 3.0 min.", "Our DFT code, r²SCAN+U+rVV10+SOC single point with band energies, 2 runs (20 atoms, 12 k-points): 31 s (bands at 15 k-points) and 87 s (with a search for the band edges over many further k-points) on 16 vCPUs.", "Together these used 3.6 vCPU-hours."]}}